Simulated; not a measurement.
{"formula": "KCeIn2Br6", "space_group": "R3", "property": "band gap", "method": {"name": "HSE06, without phonons or spin–orbit coupling", "program": "dft", "known_error": "We have no test on such magnets, and in our tests on 44 magnetic insulators of 3d metals HSE06 missed the measured gap by 0.7 eV on average."}, "notes": ["The least direct gap is taken within one spin.", "HSE06 with spin–orbit coupling isn't set up here for magnets.", "Spin–orbit coupling, which is left out, splits a partly filled f shell, and may change this gap markedly.", "Coordinates of k are in the reciprocal axes of the conventional cell.", "The remaining notes are on the crystal's structure and ground state.", "r²SCAN+U can choose the wrong magnetic order, or give one to a crystal that really has none."], "caution": "The crystal's structure or ground state is in some doubt; see the notes after the results.", "values": {"band_gap_eV": 3.93, "gap_type": "between opposite spins", "valence_top_at": "Γ", "conduction_bottom_at": "zone-boundary point k = (0.5, 0, 0.5)", "least_direct_gap_eV": 3.97, "least_direct_gap_at": "Γ", "band_gap_with_spin_orbit_eV": null, "sizes_of_the_largest_moments_within_atomic_spheres_μB": {"Ce": 0.99}}, "structure": {"cell": {"a": 8.241, "c": 20.259}, "sites": [["K", "3a", 0, 0, 0], ["Ce", "3a", 0, 0, 0.4897], ["In", "3a", 0, 0, 0.2809], ["In", "3a", 0, 0, 0.789], ["Br", "9b", 0.0011, 0.3975, 0.2283], ["Br", "9b", 0.0671, 0.6786, 0.0622]], "relaxed_in": "r²SCAN+U (U = 1 eV on Ce)", "starting_structure": "a calculated one from the Alexandria database"}, "ground_state": {"method": "r²SCAN+U", "program": "dft", "energy_above_hull_meV_per_atom": 43, "band_gap_eV": 2.14, "magnetic_order": "ferromagnetic", "kind_of_order_is_decided_in_this_method": false}, "notes_on_the_results": {"notes": ["The valence top is in the minority spin, and the conduction bottom in the other.", "The remaining notes are on the crystal's structure and ground state.", "The magnetic order is undecided, since the lowest states are too close to rank with confidence. The spins lie 8.2 Å or more apart and hardly couple, so they would be paramagnetic at all but the lowest temperatures."]}, "run_times": {"this_property": ["HSE06 single point with band energies (10 atoms, 16 k-points, bands at 3 k-points, spin-polarised): 1.8 min on 16 vCPUs (AMD EPYC)."]}}